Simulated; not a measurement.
{"formula": "GaSeF", "space_group": "Pnnm", "property": "band gap under pressure", "method": {"name": "r²SCAN+rVV10, from cells of slightly less and more volume with the shape and atoms relaxed, at 0 K", "program": "dft", "known_error": "In our tests of r²SCAN on nine mostly stiff crystals without moments, the gap's dE/d ln V was on average 1.0 eV from the measured one and its dE/dP 7 meV per GPa, though a soft crystal's error per GPa can be many times that."}, "notes": ["Its molecules, chains or layers are only weakly bound to one another, so the modulus, and any slope per GPa, is rough.", "The remaining notes are on the crystal's structure and ground state.", "The gap in r²SCAN+rVV10 is typically 20 to 30% too narrow, by our tests."], "caution": "Some of these results are doubtful; see the notes after them.", "values": {"gap_slope_with_pressure_meV_per_GPa": -27.3, "gap_slope_with_log_volume_eV": 0.89, "least_direct_gap_slope_with_log_volume_eV": 0.89, "hydrostatic_bulk_modulus_GPa": 32.6}, "structure": {"cell": {"a": 5.15, "b": 11.728, "c": 3.801}, "sites": [["Ga", "4g", 0.0412, 0.1736, 0], ["Se", "4g", 0.1777, 0.6422, 0], ["F", "4g", 0.2138, 0.9288, 0]], "relaxed_in": "r²SCAN+rVV10", "starting_structure": "a calculated one from the Alexandria database"}, "ground_state": {"method": "r²SCAN+rVV10", "program": "dft", "energy_above_hull_meV_per_atom": 99, "band_gap_eV": 3.07, "magnetic_order": "none"}, "notes_on_the_results": {"notes": ["With 2% less and more volume (steps of 0.02 in ln V), and the shape and atoms relaxed, the pressure changes by +0.71 and −0.60 GPa, which is a bulk modulus of 32.6 GPa. Each 1% of volume changes a by 0.43%, b by 0.48% and c by 0.09%.", "The r²SCAN+rVV10 gap changes by −17 meV when squeezed and by +19 meV when stretched, so dE/d ln V is 0.89 eV and dE/dP is −27.3 meV per GPa.", "The gap stays direct, so the least direct gap has nearly the same slope.", "A slope of under 1 eV in the volume is within the method's error, so even its sign is unsure."]}, "run_times": {"this_property": ["r²SCAN+rVV10 relaxation in a fixed cell, 8 runs (12 atoms, 180 k-points): from 8 s (1 step) to 21 s (4 steps) on 16 vCPUs (AMD EPYC), summing to 1.8 min.", "r²SCAN+rVV10 single point with band energies, 3 runs (12 atoms, 40 k-points): from 16 s (bands at 36 k-points) to 19 s (bands at 48 k-points) on 4 vCPUs (AMD EPYC), summing to 51 s.", "Together these used 32 vCPU-minutes."]}}